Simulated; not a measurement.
{"title": "PCl₃(g) → PCl₂* + Cl*, at an adatom and the nearest rest atom (bare Si and bare Si) on Si(111)-2×2 with adatoms", "sort": "dissociative adsorption", "process": "epitaxy on Si from the vapour, or its doping, pretreatment or contamination", "equation": "PCl₃(g) → PCl₂* + Cl*", "surface": "Si(111)-2×2 with adatoms: one adatom over a second-layer atom (the T4 site) and one rest atom in each 2×2 unit, as a model of the clean face's larger reconstruction. It is clean. The site is an adatom and the nearest rest atom (Si and Si), which are bare. In the equation, * marks a group on the surface.", "molecules": ["phosphorus trichloride"], "series": [{"series": "dissociative adsorption, as the reaction changes (crystal: Si; face: (111)-2×2 with adatoms; cover of the other sites: none; at an adatom and the nearest rest atom (bare Si and bare Si))", "what_changes": "the reaction", "here": "PCl₃(g) → PCl₂* + Cl*"}, {"series": "dissociative adsorption, as the crystal changes (reaction: PCl₃(g) → PCl₂* + Cl*; face: (111)-2×2 with adatoms; cover of the other sites: none; site: an adatom and the nearest rest atom)", "what_changes": "the crystal", "here": "Si, at an adatom and the nearest rest atom (bare Si and bare Si)"}], "method": {"slab": "The slab has 8 atomic layers, and was built at the bulk's r²SCAN+rVV10 lattice constants. Its lowest two layers are held, as is the underside's ending of H. The top's reconstruction and cover were chosen, and weren't tested against others. For this record DFT relaxed all but the 36 held atoms of the slab's 111 (Si₉₉H₁₂), in a periodic cell of 13.31 by 13.31 Å at 60° (1.54 nm²) that is 32.5 Å high.", "dft": "Plane-wave PAW DFT in our DFT code, with a cutoff of 510 eV (around which the plane waves fade out), a 2×2 mesh of k-points shifted from Γ by 0.5 and 0.5 of a step, Gaussian smearing of 0.02 eV and a dipole correction. Each gas is one molecule in a box, at the same cutoff. Structures were converged on r²SCAN+rVV10's own forces, to 0.03 eV/Å unless a doubt says otherwise, by our optimiser, in which a learned potential only chooses the next point. Each energy is then a single point with a search for lower electronic states, magnetic ones included. The values in HSE06-D3(BJ), rev-vdW-DF2 and RPBE are such single points on r²SCAN+rVV10's structures, and not those methods' own minima or saddles. RPBE has no dispersion term, so can put a state that dispersion binds, as it does a large adsorbed molecule, far too high.", "search": "Paths were searched with the potential PET-MAD (PET-MAD-S 1.6, learned from r²SCAN without spin), with D3(BJ) added. From 4 choices of reacting atoms it relaxed 107 poses with the bonds half made, tried to climb from 19 of them to saddles, and drove the bonds from 10 other starts, and found 4 paths, repeats included. The choices were of these sorts: PCl₂ goes to the Si adatom and Cl to the Si rest atom; PCl₂ goes to the Si rest atom and Cl to the Si adatom. 2 of the lowest paths were then tried in DFT. The record gives one that runs downhill from the gas if there is one, and otherwise the lowest, preferring those without side reactions. Each saddle has a negative curvature in DFT, and was followed down on both sides. A lower path, or another reaction altogether, may exist. Any barrier between the gas and the path's start wasn't searched for in DFT.", "zero_point_terms": "They are harmonic, from the vibrations of 13 atoms at and around the reacting bonds, with all the others held. Each is for r²SCAN+rVV10's own states, and needn't suit a method whose value is between others.", "warnings": "The optimiser's points go through the program's interface for dynamics, which can warn of a trajectory's energy whenever the search jumps to an unrelated structure. A real change of electronic state at a given structure shows against its single point, and is then listed as a doubt."}, "known_errors": ["This sort of step missed our check against measurements. Against 3 measured activation energies of hydrides' and HCl's sticking on Si(001) and Ge(001), with zero-point terms added and the lowest of our mechanisms for each, r²SCAN+rVV10 was off by 0.33 eV on average (98% of their mean size), and too low in each. On the same structures the error was 0.26 eV (77%) in HSE06-D3(BJ), 0.21 eV (62%) in rev-vdW-DF2, 0.19 eV (57%) in RPBE. An apparent activation energy of sticking is only a rough measure of the saddle's energy from the gas.", "In 94 random steps of this kind, a second search with two to four times the tries found a path more than 0.1 eV lower, or one with no barrier, in 6, where barriers averaged 1.0 eV. Six slower ones hadn't ended, and neither search can find a mechanism that wasn't among its routes.", "On our structures, mostly of non-metals, VASP's single points repeated 133 of r²SCAN+rVV10's barriers to 0.008 eV on average (1% of their mean size), and 159 reaction energies to 0.012 eV (1%). A finer k-mesh moved such values by under 0.01 eV on average (under 1%), and by 0.17 eV at most.", "Energies are electronic ones, extrapolated to no smearing, with no zero-point, thermal or entropy terms and no spin–orbit coupling. They hold for this slab and coverage, and the slab's size wasn't varied for this case."], "reacting_bonds": {"site_and_mechanism": "PCl₂ goes to the Si adatom and Cl to the Si rest atom", "bonds_to_form": ["P112–Si110", "Cl113–Si3"], "bonds_to_break": ["P112–Cl113"]}, "outcome": "One saddle was found on the path.", "values": [{"quantity": "barrier", "definition": "The energy of the saddle less that of the adsorbed complex. The path itself starts 0.10 eV above the latter, and no barrier between those two was calculated.", "eV": {"r²SCAN+rVV10": 0.21, "HSE06-D3(BJ)": 0.29, "rev-vdW-DF2": 0.32, "RPBE": 0.1}, "agreement": "The slab's 3 methods with dispersion span 0.11 eV, or 52% of r²SCAN+rVV10's value.", "zero_point_term_to_add_eV": {"r²SCAN+rVV10": 0.02}}, {"quantity": "saddle's energy from the gas", "definition": "The energy of the saddle less that of the reactants apart. It's negative where the saddle lies below the gas's level.", "eV": {"r²SCAN+rVV10": -0.34, "HSE06-D3(BJ)": -0.47, "rev-vdW-DF2": -0.27, "RPBE": 0.28}, "agreement": "The slab's 3 methods with dispersion agree on the sign, and span 0.20 eV, or 59% of r²SCAN+rVV10's value. RPBE, without dispersion, has the opposite sign to r²SCAN+rVV10.", "zero_point_term_to_add_eV": {"r²SCAN+rVV10": 0.03}}, {"quantity": "reverse barrier", "definition": "The energy of the saddle less that of the path's end.", "eV": {"r²SCAN+rVV10": 2.39, "HSE06-D3(BJ)": 2.54, "rev-vdW-DF2": 2.22, "RPBE": 2.22}, "agreement": "The slab's 3 methods with dispersion span 0.32 eV, or 13% of r²SCAN+rVV10's value.", "zero_point_term_to_add_eV": {"r²SCAN+rVV10": -0.03}}, {"quantity": "largest rise", "definition": "Each method's own largest rise from one state to a later one, between the reactants and the products, among the states that it calculated. In r²SCAN+rVV10 it's from the adsorbed complex to the saddle.", "eV": {"r²SCAN+rVV10": 0.21, "HSE06-D3(BJ)": 0.29, "rev-vdW-DF2": 0.32, "RPBE": 0.28}, "agreement": "The slab's 3 methods with dispersion span 0.11 eV, or 52% of r²SCAN+rVV10's value.", "zero_point_term_to_add_eV": {"r²SCAN+rVV10": 0.02}}, {"quantity": "adsorption energy", "definition": "The energy of the adsorbed complex less that of the reactants apart. It's negative where the gas binds, before it reacts. Only places near the reacting sites were searched.", "eV": {"r²SCAN+rVV10": -0.56, "HSE06-D3(BJ)": -0.76, "rev-vdW-DF2": -0.59, "RPBE": 0.18}, "agreement": "The slab's 3 methods with dispersion agree on the sign, and span 0.20 eV, or 36% of r²SCAN+rVV10's value. RPBE, without dispersion, has the opposite sign to r²SCAN+rVV10.", "zero_point_term_to_add_eV": {"r²SCAN+rVV10": 0.01}}, {"quantity": "reaction energy", "definition": "The energy of the path's end less that of the reactants apart. It's negative where the step releases energy. The product is the minimum in which this path ends, and may not be the lowest.", "eV": {"r²SCAN+rVV10": -2.74, "HSE06-D3(BJ)": -3.01, "rev-vdW-DF2": -2.5, "RPBE": -1.94}, "agreement": "The slab's 3 methods with dispersion agree on the sign, and span 0.51 eV, or 19% of r²SCAN+rVV10's value. RPBE, without dispersion, has the same sign as r²SCAN+rVV10.", "zero_point_term_to_add_eV": {"r²SCAN+rVV10": 0.05}}, {"quantity": "reaction energy to the lowest product found", "definition": "The same equation's energy, to the lowest product of a separate search over sites and conformers, which a learned potential proposed and DFT relaxed. No path to that product was calculated. This case's series take this value. Its route or site, before it relaxed: PCl₂ goes to the Si rest atom and Cl to the Si adatom. In it Si3 is bonded to P112, Si17, Si15 and Si14; Si110 is bonded to Cl113, Si6, Si2, Si4 and Si16; P112 is bonded to Cl115, Cl114 and Si3; Cl113 is bonded to Si110. It's the lower of the two in r²SCAN+rVV10, but in RPBE the product of the plain reaction energy lies lower.", "eV": {"r²SCAN+rVV10": -2.86, "HSE06-D3(BJ)": -3.17, "rev-vdW-DF2": -2.62, "RPBE": -1.87}, "agreement": "The slab's 3 methods with dispersion agree on the sign, and span 0.55 eV, or 19% of r²SCAN+rVV10's value. RPBE, without dispersion, has the same sign as r²SCAN+rVV10."}], "rate_constants": {"about": "log₁₀ of rates in s⁻¹ over one saddle at one site, by harmonic transition-state theory. Each takes its method's energies, and r²SCAN+rVV10's quantum vibrations of the atoms that the zero-point terms cover, with those under 50 cm⁻¹ raised to that. The spread is that of the methods with dispersion. It isn't the whole error, since tunnelling, other paths, anharmonic motion and the other atoms' entropy are left out. None is given where a barrier is too low for the theory, or from a molecule that the method binds by under 3kT. They haven't been checked against measurements, and aren't rates of growth or etching.", "tables": [{"of": "From the gas over the saddle. It's for a free site and an ideal gas at 1 Torr, and holds while adsorbed molecules mostly desorb again. None is given where they would mostly fill the site.", "rates": [{"celsius": 400, "log10_per_second": {"r²SCAN+rVV10": 2.9, "HSE06-D3(BJ)": 3.8, "rev-vdW-DF2": 2.3, "RPBE": -1.8}, "spread_in_decades": 1.5}, {"celsius": 600, "log10_per_second": {"r²SCAN+rVV10": 2.5, "HSE06-D3(BJ)": 3.3, "rev-vdW-DF2": 2.1, "RPBE": -1.1}, "spread_in_decades": 1.2}, {"celsius": 800, "log10_per_second": {"r²SCAN+rVV10": 2.3, "HSE06-D3(BJ)": 2.9, "rev-vdW-DF2": 2.0, "RPBE": -0.6}, "spread_in_decades": 0.9}, {"celsius": 1000, "log10_per_second": {"r²SCAN+rVV10": 2.2, "HSE06-D3(BJ)": 2.7, "rev-vdW-DF2": 1.9, "RPBE": -0.2}, "spread_in_decades": 0.8}]}, {"of": "From the adsorbed complex over the saddle. The molecule can desorb instead, so this doesn't rank gases by how readily they react.", "rates": [{"celsius": 400, "log10_per_second": {"r²SCAN+rVV10": 10.0, "HSE06-D3(BJ)": 9.5, "rev-vdW-DF2": 9.2, "RPBE": null}, "spread_in_decades": 0.8}, {"celsius": 600, "log10_per_second": {"r²SCAN+rVV10": 10.4, "HSE06-D3(BJ)": 10.0, "rev-vdW-DF2": 9.8, "RPBE": null}, "spread_in_decades": 0.6}, {"celsius": 800, "log10_per_second": {"r²SCAN+rVV10": 10.6, "HSE06-D3(BJ)": 10.3, "rev-vdW-DF2": 10.1, "RPBE": null}, "spread_in_decades": 0.5}, {"celsius": 1000, "log10_per_second": {"r²SCAN+rVV10": 10.8, "HSE06-D3(BJ)": 10.5, "rev-vdW-DF2": 10.4, "RPBE": null}, "spread_in_decades": 0.4}]}, {"of": "Backwards from the path's end over the saddle.", "rates": [{"celsius": 400, "log10_per_second": {"r²SCAN+rVV10": -5.2, "HSE06-D3(BJ)": -6.3, "rev-vdW-DF2": -3.9, "RPBE": -3.9}, "spread_in_decades": 2.4}, {"celsius": 600, "log10_per_second": {"r²SCAN+rVV10": -1.1, "HSE06-D3(BJ)": -1.9, "rev-vdW-DF2": -0.1, "RPBE": -0.1}, "spread_in_decades": 1.8}, {"celsius": 800, "log10_per_second": {"r²SCAN+rVV10": 1.5, "HSE06-D3(BJ)": 0.8, "rev-vdW-DF2": 2.3, "RPBE": 2.3}, "spread_in_decades": 1.5}, {"celsius": 1000, "log10_per_second": {"r²SCAN+rVV10": 3.2, "HSE06-D3(BJ)": 2.7, "rev-vdW-DF2": 3.9, "RPBE": 3.9}, "spread_in_decades": 1.2}]}]}, "notes": ["In the potential, 1 of the 4 paths that were found reached the product with no saddle."], "states": {"about": "All of these are r²SCAN+rVV10's, unless a key names another method. An atom's number is its place in the cell, and a bonded neighbour is any atom within about 1.3 times the sum of the covalent radii, which at a saddle can be a mere contact. Energies count from the surface before the step, with any arriving gas far away. An imaginary wavenumber is from DFT's curvature along a direction that the optimiser's model gave, so its size is a lower limit. Bader's charges are left out where their basins were doubtful, and on a slab with covalent bonds between like atoms, where their signs can mislead. Löwdin's are on another scale, and are too positive by the electrons that their orbitals miss, as their mean shows. A slab's gap and edges are those of the whole thin slab at its k-points, surface states and underside included, so they aren't the material's own. Those points omit Γ, so they can overstate even the slab's gap, and serve only to compare states. Where a molecule has no bound empty level, its LUMO is a state of its box. The dipole is the whole cell's, and is positive where its positive end is on top.", "in_order": [{"state": "the surface before the step", "is": "a minimum", "bonded_neighbours_Å": {"Si3": "Si15 2.36, Si17 2.36, Si14 2.36", "Si110": "Si16 2.40, Si2 2.47, Si4 2.47, Si6 2.47"}, "loewdin_charges_e": {"Si3": -0.18, "Si110": 0.15, "mean of all atoms": 0.04}, "gap_eV": {"r²SCAN+rVV10": 0.8, "HSE06-D3(BJ)": 1.12}, "band_edges_from_the_vacuum_eV": {"r²SCAN+rVV10": {"highest_filled": -5.12, "lowest_empty": -4.32}, "HSE06-D3(BJ)": {"highest_filled": -5.25, "lowest_empty": -4.13}}, "dipole_e_Å": -0.23}, {"state": "the arriving gas", "is": "a molecule of PCl₃", "lengths_Å": {"P112–Cl113": 2.06}, "bonded_neighbours_Å": {"P112": "Cl113 2.06, Cl114 2.06, Cl115 2.06", "Cl113": "P112 2.06"}, "loewdin_charges_e": {"P112": 0.76, "Cl113": -0.16, "mean of all atoms": 0.07}, "homo_lumo_gap_eV": {"r²SCAN+rVV10": 5.21, "HSE06-D3(BJ)": 6.04}}, {"state": "the adsorbed complex", "is": "a minimum off the path, the lowest that was found with the gas whole, which may lie at another site", "energy_eV": -0.56, "lengths_Å": {"P112–Cl113": 2.09, "P112–Si8": 3.37, "P112–Si20": 3.41}, "bonded_neighbours_Å": {"Si8": "Si20 2.35, Si22 2.35, Si18 2.35", "Si20": "Si8 2.35, Si32 2.39, Si9 2.40, Si6 2.40", "P112": "Cl114 2.07, Cl115 2.07, Cl113 2.09", "Cl113": "P112 2.09"}, "loewdin_charges_e": {"Si8": -0.19, "Si20": 0.07, "P112": 0.73, "Cl113": -0.18, "mean of all atoms": 0.04}, "gap_eV": {"r²SCAN+rVV10": 0.8, "HSE06-D3(BJ)": 1.12}, "dipole_e_Å": -0.34}, {"state": "the path's start", "is": "a minimum", "energy_eV": -0.46, "lengths_Å": {"P112–Si110": 2.4, "Cl113–Si3": 4.29, "P112–Cl113": 2.02}}, {"state": "the saddle", "is": "a saddle", "energy_eV": -0.34, "lengths_Å": {"P112–Si110": 2.37, "Cl113–Si3": 2.89, "P112–Cl113": 2.11}, "angles_deg": {"Cl113–P112–Si110": 95, "P112–Cl113–Si3": 140}, "imaginary_wavenumber_per_cm": 119, "bonded_neighbours_Å": {"Si3": "Si15 2.34, Si17 2.35, Si14 2.35", "Si110": "P112 2.37, Si4 2.44, Si6 2.44, Si2 2.44, Si16 2.51", "P112": "Cl115 2.04, Cl114 2.04, Cl113 2.11, Si110 2.37", "Cl113": "P112 2.11"}, "loewdin_charges_e": {"Si3": -0.13, "Si110": 0.09, "P112": 0.83, "Cl113": -0.1, "mean of all atoms": 0.04}, "gap_eV": {"r²SCAN+rVV10": 0.76, "HSE06-D3(BJ)": 1.05}, "dipole_e_Å": 0.09}, {"state": "the path's end", "is": "a minimum", "energy_eV": -2.74, "lengths_Å": {"P112–Si110": 2.31, "Cl113–Si3": 2.09, "P112–Cl113": 4.79}, "bonded_neighbours_Å": {"Si3": "Cl113 2.09, Si15 2.33, Si14 2.34, Si17 2.34", "Si110": "P112 2.31, Si6 2.45, Si2 2.45, Si4 2.45, Si16 2.63", "P112": "Cl114 2.07, Cl115 2.07, Si110 2.31", "Cl113": "Si3 2.09"}, "loewdin_charges_e": {"Si3": 0.38, "Si110": 0.19, "P112": 0.46, "Cl113": -0.25, "mean of all atoms": 0.04}, "gap_eV": {"r²SCAN+rVV10": 0.69, "HSE06-D3(BJ)": 1.0}, "dipole_e_Å": -0.4}]}, "structures": {"about": "Positions in Å of the reacting groups and the atoms that hold them, with the vacuum along +z. The slab is periodic in its plane, so two bonded atoms may be printed a cell apart. The minima and saddles are r²SCAN+rVV10's.", "the path's start": "Si2 8.95 0.13 17.58; Si3 5.55 1.92 18.18; Si4 12.06 1.92 17.57; Si6 8.94 3.72 17.57; Si14 6.59 0.13 17.06; Si15 3.47 1.92 17.06; Si16 9.98 1.92 16.38; Si17 6.59 3.72 17.06; Si110 9.99 1.93 18.84; P112 9.80 1.68 21.22; Cl113 7.86 1.56 21.78; Cl114 10.59 3.09 22.45; Cl115 10.62 -0.05 21.85", "the saddle": "Si2 8.97 0.15 17.59; Si3 5.52 1.92 18.06; Si4 12.07 1.92 17.57; Si6 8.97 3.70 17.59; Si14 6.62 0.10 17.06; Si15 3.41 1.92 17.05; Si16 9.99 1.92 16.38; Si17 6.61 3.74 17.06; Si110 10.03 1.92 18.90; P112 9.13 1.86 21.09; Cl113 7.11 1.90 20.48; Cl114 9.58 3.40 22.35; Cl115 9.52 0.16 22.14", "the path's end": "Si2 9.01 0.16 17.65; Si3 5.55 1.92 17.73; Si4 12.01 1.92 17.65; Si6 9.01 3.68 17.65; Si14 6.69 0.01 17.02; Si15 3.33 1.92 17.00; Si16 9.99 1.92 16.41; Si17 6.69 3.84 17.02; Si110 9.99 1.93 19.04; P112 10.05 1.92 21.35; Cl113 5.51 1.92 19.81; Cl114 11.39 3.49 21.50; Cl115 11.28 0.26 21.49"}, "run_times": ["relaxations with the learned potential PET-MAD and D3(BJ) (111 atoms): 31 s on 8 vCPUs (AMD EPYC).", "search for the step's paths with the learned potential PET-MAD and D3(BJ) (115 atoms): 3,044 s on 16 vCPUs (AMD EPYC).", "r²SCAN+rVV10 relaxation in our DFT code, with the learned potential PET-MAD choosing the steps, 7 runs (111 to 115 atoms): 57 to 320 s each on 16 vCPUs (AMD EPYC, Intel Xeon).", "r²SCAN+rVV10 single point in our DFT code, with a search for lower electronic states, 10 runs (111 to 115 atoms): 177 to 420 s each on 16 vCPUs (AMD EPYC, AMD EPYC 9755, Intel Xeon).", "r²SCAN+rVV10 relaxation of a molecule in our DFT code, with the learned potential PET-MAD choosing the steps (4 atoms): 27 s on 8 vCPUs (AMD EPYC).", "r²SCAN+rVV10 single point of a molecule in our DFT code, with a search for lower electronic states (4 atoms): 20 s on 8 vCPUs (AMD EPYC).", "r²SCAN+rVV10 search for saddles and their ends in our DFT code, with the learned potential PET-MAD choosing the steps (115 atoms): 4,243 s on 16 vCPUs (Intel Xeon).", "search for the lowest product with the learned potential PET-MAD and D3(BJ) (115 atoms): 218 s on 16 vCPUs (Intel Xeon).", "rev-vdW-DF2 single point in our DFT code, with a search for lower electronic states, 2 runs (111 to 115 atoms): 265 to 335 s each on 16 vCPUs (AMD EPYC 9755, Intel Xeon).", "RPBE single point in our DFT code, with a search for lower electronic states, 2 runs (111 to 115 atoms): 130 to 200 s each on 16 vCPUs (AMD EPYC 9755, Intel Xeon).", "HSE06-D3(BJ) single point in our DFT code, with a search for lower electronic states, 2 runs (111 to 115 atoms): 19 to 24 s each on one H100.", "rev-vdW-DF2 single point of a molecule in our DFT code, with a search for lower electronic states (4 atoms): 22 s on 8 vCPUs (AMD EPYC).", "RPBE single point of a molecule in our DFT code, with a search for lower electronic states (4 atoms): 11 s on 8 vCPUs (AMD EPYC).", "HSE06-D3(BJ) single point of a molecule in our DFT code, with a search for lower electronic states (4 atoms): 25 s on 8 vCPUs (AMD EPYC).", "rev-vdW-DF2 single points on 3 structures in our DFT code, with a search for lower electronic states (115 atoms): 876 s on 16 vCPUs (Intel Xeon).", "RPBE single points on 3 structures in our DFT code, with a search for lower electronic states (115 atoms): 743 s on 16 vCPUs (Intel Xeon).", "HSE06-D3(BJ) single points on 3 structures in our DFT code, with a search for lower electronic states (115 atoms): 1,592 s on 16 vCPUs (Intel Xeon).", "r²SCAN+rVV10 force constants by finite differences in our DFT code, 4 runs (111 to 115 atoms): 1,009 to 2,084 s each on 16 vCPUs (AMD EPYC, Intel Xeon, Intel Xeon 6975P-C).", "r²SCAN+rVV10 force constants by finite differences in our DFT code (4 atoms): 93 s on 8 vCPUs (AMD EPYC)."]}